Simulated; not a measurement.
{"formula": "Sr3Ir2Ga9", "space_group": "Immm", "property": "plasma frequency and Fermi velocity", "method": {"name": "r²SCAN", "program": "The DFT code and BoltzTraP2 26.3.1", "known_error": "In our tests on 28 metals, its plasma frequencies missed the measured ones by 13% in the median and were mostly too high, most of all in the magnets Fe and FeSn, at 1.7 and 2.6 times the measured."}, "notes": ["BoltzTraP2 interpolated the bands from 2236 irreducible k-points. The sums over the Fermi surface are at 300 K, without spin–orbit coupling. The plasma frequency is Drude's, unscreened. All electrons are taken to have one mean free path λ, which isn't calculated. Correlations that make electrons heavier are left out."], "values": {"plasma_frequency_eV": 3.22, "rms_fermi_velocity_1e5_m_per_s": 5.09, "resistivity_times_mean_free_path_1e-16_ohm_m2": 26.4, "lowest_plasma_frequency_eV": 2.28, "highest_plasma_frequency_eV": 4.23, "resistivity_times_mean_free_path_along_best_axis_1e-16_ohm_m2": 15.8, "resistivity_times_mean_free_path_along_worst_axis_1e-16_ohm_m2": 49.0}, "structure": {"cell": {"a": 4.311, "b": 10.441, "c": 12.706}, "sites": [["Sr", "2a", 0, 0, 0], ["Sr", "4i", 0, 0, 0.3181], ["Ir", "4h", 0, 0.2394, 0.5], ["Ga", "2d", 0.5, 0, 0.5], ["Ga", "8l", 0, 0.2859, 0.1145], ["Ga", "8l", 0, 0.3479, 0.3247]], "relaxed_in": "r²SCAN", "starting_structure": "a calculated one from the Alexandria database"}, "ground_state": {"method": "r²SCAN", "program": "dft", "energy_above_hull_meV_per_atom": 91, "magnetic_order": "none"}, "notes_on_the_results": {"notes": ["The plasma frequency is 4.23 eV along a, 2.81 along b and 2.28 along c, with a root mean square of 3.22. On their own k-mesh, these sums have 0.31 states per eV and atom at the Fermi level.", "The resistivity times λ is 15.8 × 10⁻¹⁶ Ω m² along a, 33.3 along b and 49.0 along c, with a harmonic mean of 26.4."]}, "run_times": {"this_property": ["r²SCAN single point with band energies, 10 runs (14 atoms, 160 k-points): from 13 s (bands at 54 k-points) to 64 s (bands at 1,118 k-points) on 16 vCPUs (AMD EPYC), summing to 5.0 min.", "BoltzTraP2, band interpolation and Boltzmann transport, 5 runs (14 atoms, 7 bands): from 4 s (135 irreducible k-points) to 25 s (2,236 irreducible k-points) on 4 vCPUs (Intel Xeon), summing to 45 s.", "Together these used 84 vCPU-minutes."]}}